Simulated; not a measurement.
{"formula": "PtO2", "space_group": "R-3m", "property": "relaxed structure and formation energy", "method": {"name": "r²SCAN+rVV10", "program": "our DFT code", "known_error": "On layered crystals in our tests, it missed measured formation enthalpies by 0.08 eV per atom and volumes by 1.9% on average. Its competing phases and elements may have used any of our builds. Put on one zero, their energies agreed within 0.13 meV per atom in nine of ten, but about one magnetic run in fifty ended in another state."}, "notes": ["A learned potential took the relaxation's first steps, and DFT finished it. No distortion of lower symmetry was looked for, except any that an order of spins or orbitals brings, so the crystal may be unstable against one.", "The values with spin–orbit coupling rest on a further run, with no atom moved. All the others leave it out. In our tests on six compounds, our DFT code and VASP differed by 0.01 eV per atom on average in the coupling's effect on the formation energy.", "The hull is built from a list of measured and predicted phases of these elements, in the same method. Most of those were relaxed by a learned potential and then loosely by DFT, which in a few left the potential's cell as it was.", "In our tests the cohesive energies of 22 transition metals missed by 0.4 eV per atom on average, and a compound carries its elements' errors in proportion.", "The formation energy is relative to fcc Pt and O₂ molecules.", "In our tests on compounds of Rh, Ir, Pd, Pt or Au with oxygen or a halogen, the gap in r²SCAN+rVV10 was typically 30 to 50% narrower than HSE06's, which may itself be too wide."], "values": {"formation_energy_eV_per_atom": -0.555, "energy_above_hull_meV_per_atom": 116, "cohesive_energy_eV_per_atom": 4.5, "band_gap_eV": 1.78, "gap_is_direct": false, "least_direct_gap_eV": 2.28, "density_g_per_cm3": 9.32, "volume_Å3_per_atom": 13.49, "magnetic_order": "none", "formation_energy_with_spin_orbit_eV_per_atom": -0.582, "band_gap_with_spin_orbit_eV": 1.82, "least_direct_gap_with_spin_orbit_eV": 2.27, "dimensions_of_bonding": 2, "is_polar": false, "nearest_neighbours_Å": {"Pt–O": 2.03}, "neighbours": {"Pt": "6 O at 2.03 Å [PtO₆ octahedron, angles 80 to 100°]", "O": "3 Pt at 2.03 Å"}, "shortest_distances_of_other_pairs_Å": {"Pt–Pt": 3.11}, "lowest_mixture_of_other_formulas": [{"formula": "Pt3O4", "space_group": "Pm-3n", "share_of_atoms": 0.778, "formation_energy_eV_per_atom": -0.594, "structure_is_from": "the Materials Project"}, {"formula": "O2", "space_group": "C2/m", "share_of_atoms": 0.222, "formation_energy_eV_per_atom": -0.068, "structure_is_from": "the Materials Project"}], "energy_above_that_mixture_meV_per_atom": -79}, "measured": ["Measured on PtO2 (P-3m1): band gap 1.8 eV (nanostructure, quoted from Jin et al.).", "Measured on PtO2 (P-3m1): density 10.2 g/cm³.", "Measured on PtO2 (phase not stated): density 10200 kg/m³ (298 K).", "Measured on PtO2 (phase not stated): formation enthalpy -134 kJ/mol (298 K)."], "structure": {"cell": {"a": 3.109, "c": 14.504}, "sites": [["Pt", "3a", 0, 0, 0], ["O", "6c", 0, 0, 0.3983]], "relaxed_in": "r²SCAN+rVV10", "before_relaxation": {"source": "a calculated one from the Alexandria database", "space_group": "R-3m", "cell": {"a": 3.161, "c": 15.77}, "sites": [["Pt", "3a", 0, 0, 0], ["O", "6c", 0, 0, 0.3936]]}}, "notes_on_the_results": {"notes": ["Through its 6 O, Pt shares edges with 6 Pt.", "The strongest bonds, judged by their lengths, form layers, and the shortest contact between those is O–O at 2.95 Å.", "The crystal lies 116 meV per atom above another structure of this formula, a measured one (COD 1530633) in space group Pnnm. That structure has a formation energy of −0.671 eV per atom and 10.6 Å³ per atom, and is listed with 6 atoms in its primitive cell. On its own mesh of k-points, that structure's gap is 0.9 eV in r²SCAN+rVV10 (a full calculation, which looks between those k-points, may find it up to 1 eV narrower, or closed).", "No moments survive from a start with parallel spins.", "The band gap is indirect, from a point near k = (0.12, 0.01, 1.49) to a point near k = (0, 0.33, 1.02). The least direct gap lies at a point near k = (0, 0.25, 1.14). Here k is in the reciprocal axes of the conventional cell."]}, "run_times": {"relaxation_and_ground_state": ["The learned potential PET-MAD, first guess at the structure, which DFT may not use (3 atoms): 11 s on 4 vCPUs (AMD EPYC).", "Our DFT code, r²SCAN+rVV10 single point, 2 runs (3 atoms): 4 s (196 k-points) and 5 s (256 k-points, spin-polarised) on 4 vCPUs (AMD EPYC).", "Our DFT code, r²SCAN+rVV10 relaxation, 2 runs (3 atoms): 7 s (864 k-points, 2 steps) and 9 s (256 k-points, 9 steps) on 4 vCPUs (AMD EPYC).", "Our DFT code, r²SCAN+rVV10 single point with band energies, 3 runs (3 atoms, 256 k-points): from 5 s (bands at 61 k-points) to 6 s (bands at 152 k-points) on 4 vCPUs (AMD EPYC), summing to 16 s.", "Our DFT code, r²SCAN+rVV10+SOC single point with band energies (3 atoms, 196 k-points, bands at 13 k-points): 6 s on 4 vCPUs (AMD EPYC).", "Together these used 3.9 vCPU-minutes."]}}